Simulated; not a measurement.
{"material": "amorphous SiO₂/largely crystalline HfO₂ with an oxide layer of 75% Be and 25% Mg", "family": "dipole layers between amorphous silica and largely crystalline hafnia", "design": {"dopant": "Be", "codopant": "Mg", "share": 25}, "added_cations_1e14_per_cm2": {"Be": 5.44, "Mg": 1.81}, "method": "Learned potentials made this structure. NEP89 quenched the two films, and PET-MAD relaxed them, and then, with every mass set to 25 u, melted the middle of the stack at 5000 K, held it at 3200 K for 4.5 ps, cooled it to 1400 K in 9 ps and then to 100 K, and relaxed it. r²SCAN at 500 eV (PAW, Γ point, dipole correction) then relaxed it for up to 12 steps, towards 0.12 eV/Å. Atoms tagged 0 stayed where the potentials put them, and those tagged 2 moved as one body. The undoped stacks' and crystalline oxides' values were calculated beforehand in the DFT code, with the same PAW files. A threshold shift is the vacuum step of a blank, which is the same stack with a layer of HfO₂, less this stack's.", "check_against_measurements": "This method missed its check: for six elements, differences between mean shifts were 0.32 V off, where 0.25 was allowed and predicting no change gives 0.44. That supports a large change's direction, and not its size. The other quantities are unchecked. No measured shift was compared for Be.", "limits": "There is no silicon channel, gate metal or fixed charge, and the layer was put at the interface by hand. The potentials have no explicit long-range electrostatics. PET-MAD's energies favour large dipoles more than r²SCAN's do, so it probably exaggerates differences between layers. The slab's free faces can set its gap. The melt's height is fixed by an assumed volume for each oxide, which the added thickness mostly repeats.", "note": "This is one small glass. Its step scatters from glass to glass by 0.6 to 1.2 V, depending on the layer, so only the mean of many is a prediction. A state's shares are as the DFT code divides it among the atoms, and another division would give other shares.", "zero_of_the_shifts": "The blank only adds HfO₂ to HfO₂, which should shift nothing, yet its vacuum step lies 0.26 ± 0.05 V from that of the stack with no layer, for an unknown cause. So the zero of these shifts is unsure by about that much, and those from the blank were mostly more negative than the measured ones.", "threshold_shift_of_all_cells_V": {"mean": 0.016, "standard_error": 0.08, "cells": 127, "mean_from_the_stack_with_no_layer": 0.277}, "r2SCAN": {"vacuum_step_hafnia_less_silica_eV": -1.569, "slab_gap_eV": 4.31, "highest_filled_state_shares": {"O": 0.94, "Si": 0.03, "Hf": 0.01, "Be": 0.02, "Mg": 0.0}, "lowest_empty_state_shares": {"O": 0.4, "Si": 0.0, "Hf": 0.6, "Be": 0.0, "Mg": 0.0}, "threshold_shift_V": -0.02, "largest_force_left_eV_per_angstrom": 0.077, "dopants": {"Be": {"effective_coordination_number": 3.1, "oxygen_bond_angstrom": 1.556, "share_of_its_oxygens_on_Si": 0.71, "share_of_its_oxygens_on_Hf": 0.36}, "Mg": {"effective_coordination_number": 4.72, "oxygen_bond_angstrom": 2.057, "share_of_its_oxygens_on_Si": 0.44, "share_of_its_oxygens_on_Hf": 0.56}}, "Si_O_Si_bridges": 42, "oxygens_on_one_Si": 12, "O_O_bonds": 0}, "structure_from_the_learned_potentials": {"cell_angstrom": [10.5, 10.5, 27.0], "elements": "O Si O O Si O O O O O O O Si Si O O Si Si O O Si O O O O O O Si Si O Si Si O Si Si Si O Si O O O Si Si O O O O O Si Si O O Si Si O O O O O O Si O O O O Si O O O O Si O O O O Hf O O Hf O O O O O O O Hf O O O O O O Hf O O O O Hf O O O Hf Hf O O Hf Hf O O O O O O O O Hf O Hf O Hf Hf O Hf O Hf O Hf O Hf Hf O Hf O O Hf O Hf Hf O O Hf O Hf O Be Be O Mg Be O O Be O Be O Be Mg O O", "tags": "1110101000100111000001001001111110110001010111110001001000010100101100101222221122111122212121221122121111222111111212221222212121112121222112111111111111111111", "positions_angstrom": [[2.112, 5.276, 9.824], [9.652, 8.838, 11.194], [9.948, 1.748, 10.918], [10.174, 3.996, 5.049], [8.459, 4.984, 13.469], [6.128, 1.006, 5.526], [5.651, 1.538, 9.988], [4.032, 7.667, 8.15], [0.287, 7.834, 7.364], [8.171, 8.088, 7.714], [3.991, 1.218, 11.839], [9.475, 1.37, 5.44], [5.433, 10.312, 6.421], [2.672, 3.927, 9.15], [8.51, 9.973, 11.269], [4.196, 9.526, 10.287], [9.619, 8.668, 8.114], [2.504, 10.096, 6.682], [2.319, 4.42, 5.427], [2.261, 8.677, 5.88], [0.765, 8.012, 5.82], [7.087, 6.884, 9.869], [1.303, 0.606, 6.309], [10.314, 9.224, 5.209], [7.494, 1.482, 12.221], [5.412, 8.695, 6.103], [7.575, 3.194, 5.35], [2.441, 6.316, 11.033], [4.145, 10.097, 11.804], [3.811, 3.318, 10.08], [7.591, 6.674, 11.394], [4.716, 2.382, 10.962], [9.953, 4.146, 9.713], [4.936, 7.294, 6.846], [4.444, 4.644, 12.591], [0.367, 3.046, 10.501], [6.409, 2.52, 7.653], [6.594, 1.3, 8.714], [6.242, 6.45, 7.293], [1.488, 2.801, 9.28], [8.523, 5.543, 8.272], [8.511, 1.053, 10.963], [10.264, 0.127, 6.093], [8.017, 1.226, 9.426], [0.991, 3.474, 11.884], [9.988, 8.566, 9.65], [5.24, 5.144, 13.926], [3.124, 9.432, 12.835], [9.132, 2.937, 5.757], [0.816, 5.0, 5.681], [6.099, 10.469, 7.904], [3.934, 5.852, 11.618], [6.217, 2.586, 6.028], [9.75, 4.507, 8.146], [9.663, 2.465, 16.317], [9.269, 3.171, 7.361], [0.504, 5.069, 7.279], [4.152, 6.164, 5.969], [0.719, 6.55, 5.116], [2.45, 7.74, 10.218], [3.755, 4.588, 6.2], [3.19, 3.89, 13.229], [2.544, 9.824, 8.274], [3.454, 4.271, 7.763], [8.944, 7.5, 11.763], [7.463, 6.754, 8.286], [5.423, 3.478, 11.944], [5.648, 9.8, 12.498], [3.888, 0.28, 6.28], [4.923, 3.544, 5.701], [3.288, 8.679, 9.213], [9.679, 10.195, 7.556], [3.866, 5.986, 16.195], [2.887, 2.529, 19.932], [0.161, 2.521, 20.126], [4.291, 7.77, 20.422], [2.919, 0.772, 21.882], [8.171, 0.773, 21.883], [0.127, 4.38, 16.01], [9.47, 9.5, 16.284], [0.155, 6.017, 20.131], [8.165, 4.272, 21.897], [7.935, 3.538, 14.049], [8.918, 4.276, 18.22], [6.953, 0.555, 17.467], [6.413, 5.742, 16.824], [9.538, 4.268, 20.422], [2.915, 4.269, 21.892], [0.48, 0.766, 21.941], [1.699, 0.885, 17.536], [2.878, 6.015, 19.934], [3.93, 4.301, 18.365], [8.128, 6.015, 19.936], [8.052, 6.17, 17.812], [8.137, 2.531, 19.936], [0.161, 9.516, 20.123], [0.392, 7.722, 14.323], [4.094, 7.735, 18.215], [1.628, 2.52, 21.514], [8.168, 7.768, 21.887], [3.938, 2.544, 16.086], [5.726, 7.775, 21.951], [2.91, 9.549, 17.648], [8.192, 9.53, 17.857], [1.465, 4.017, 17.568], [1.63, 9.362, 15.956], [4.291, 4.272, 20.421], [6.88, 2.523, 21.519], [5.407, 9.52, 20.13], [6.342, 1.228, 14.357], [9.397, 0.758, 18.287], [1.419, 6.408, 12.245], [9.378, 6.084, 16.353], [1.624, 7.821, 17.94], [0.413, 9.304, 12.012], [0.476, 7.769, 21.946], [0.245, 7.713, 16.437], [5.731, 0.772, 21.944], [9.543, 7.766, 20.419], [5.724, 4.272, 21.95], [5.259, 7.46, 16.486], [4.297, 0.774, 20.418], [2.916, 7.768, 21.889], [6.875, 6.021, 21.522], [5.412, 2.524, 20.129], [8.189, 2.412, 17.75], [5.404, 6.023, 20.135], [0.182, 0.644, 16.245], [2.885, 9.519, 19.933], [2.66, 5.953, 17.781], [1.342, 9.414, 13.73], [6.907, 8.05, 17.558], [1.627, 9.516, 21.514], [6.63, 2.859, 16.601], [8.137, 9.519, 19.934], [2.913, 2.59, 17.849], [0.473, 4.267, 21.948], [9.548, 0.768, 20.416], [6.878, 9.52, 21.516], [4.167, 0.872, 18.241], [4.502, 9.641, 16.346], [1.624, 6.016, 21.518], [9.384, 7.784, 18.29], [5.404, 1.124, 16.29], [1.353, 6.024, 16.155], [7.339, 2.252, 13.602], [5.819, 8.387, 13.14], [8.007, 5.177, 11.897], [6.561, 4.428, 15.381], [6.447, 0.513, 12.991], [10.019, 5.206, 13.833], [1.381, 3.571, 14.768], [6.203, 6.458, 13.832], [5.634, 7.808, 14.536], [1.667, 3.572, 13.213], [0.544, 0.608, 14.333], [0.407, 6.459, 13.373], [3.306, 4.285, 15.15], [6.37, 7.181, 12.342], [7.566, 5.975, 14.365]]}, "structure_after_r2SCAN": {"cell_angstrom": [10.5, 10.5, 27.0], "elements": "O Si O O Si O O O O O O O Si Si O O Si Si O O Si O O O O O O Si Si O Si Si O Si Si Si O Si O O O Si Si O O O O O Si Si O O Si Si O O O O O O Si O O O O Si O O O O Si O O O O Hf O O Hf O O O O O O O Hf O O O O O O Hf O O O O Hf O O O Hf Hf O O Hf Hf O O O O O O O O Hf O Hf O Hf Hf O Hf O Hf O Hf O Hf Hf O Hf O O Hf O Hf Hf O O Hf O Hf O Be Be O Mg Be O O Be O Be O Be Mg O O", "tags": "1110101000100111000001001001111110110001010111110001001000010100101100101222221122111122212121221122121111222111111212221222212121112121222112111111111111111111", "positions_angstrom": [[2.136, 5.329, 9.818], [9.723, 8.912, 11.176], [10.034, 1.741, 10.829], [10.174, 3.996, 5.049], [8.556, 5.107, 13.414], [6.128, 1.006, 5.526], [5.673, 1.575, 9.987], [4.032, 7.667, 8.15], [0.287, 7.834, 7.364], [8.171, 8.088, 7.714], [4.041, 1.304, 11.821], [9.475, 1.37, 5.44], [5.433, 10.312, 6.421], [2.701, 3.973, 9.159], [8.565, 10.031, 11.265], [4.273, 9.585, 10.224], [9.619, 8.668, 8.114], [2.504, 10.096, 6.682], [2.319, 4.42, 5.427], [2.261, 8.677, 5.88], [0.765, 8.012, 5.82], [7.128, 6.942, 9.857], [1.303, 0.606, 6.309], [10.314, 9.224, 5.209], [7.599, 1.605, 12.141], [5.412, 8.695, 6.103], [7.575, 3.194, 5.35], [2.516, 6.381, 10.998], [4.263, 10.191, 11.726], [3.865, 3.414, 10.091], [7.68, 6.76, 11.36], [4.775, 2.469, 10.949], [9.986, 4.157, 9.706], [4.936, 7.294, 6.846], [4.546, 4.751, 12.473], [0.42, 3.072, 10.49], [6.409, 2.52, 7.653], [6.594, 1.3, 8.714], [6.242, 6.45, 7.293], [1.549, 2.826, 9.29], [8.523, 5.543, 8.272], [8.583, 1.098, 10.899], [10.264, 0.127, 6.093], [8.038, 1.225, 9.382], [0.993, 3.509, 11.889], [10.008, 8.578, 9.641], [5.286, 5.298, 13.832], [3.279, 9.481, 12.76], [9.132, 2.937, 5.757], [0.816, 5.0, 5.681], [6.099, 10.469, 7.904], [4.049, 5.955, 11.497], [6.217, 2.586, 6.028], [9.75, 4.507, 8.146], [9.845, 2.724, 16.153], [9.269, 3.171, 7.361], [0.504, 5.069, 7.279], [4.152, 6.164, 5.969], [0.719, 6.55, 5.116], [2.479, 7.81, 10.215], [3.755, 4.588, 6.2], [3.283, 3.991, 13.076], [2.544, 9.824, 8.274], [3.454, 4.271, 7.763], [9.028, 7.578, 11.775], [7.463, 6.754, 8.286], [5.542, 3.566, 11.887], [5.782, 9.94, 12.39], [3.888, 0.28, 6.28], [4.923, 3.544, 5.701], [3.324, 8.715, 9.199], [9.679, 10.195, 7.556], [4.042, 6.275, 16.053], [3.13, 2.835, 19.771], [0.405, 2.827, 19.966], [4.535, 8.077, 20.261], [3.163, 1.078, 21.722], [8.414, 1.079, 21.722], [0.268, 4.664, 15.954], [9.693, 9.811, 16.114], [0.398, 6.324, 19.97], [8.408, 4.578, 21.736], [8.037, 3.669, 13.986], [9.185, 4.565, 18.014], [7.18, 0.825, 17.335], [6.581, 5.989, 16.762], [9.781, 4.574, 20.261], [3.158, 4.576, 21.731], [0.724, 1.072, 21.78], [1.939, 1.174, 17.339], [3.122, 6.321, 19.774], [4.16, 4.597, 18.21], [8.372, 6.321, 19.776], [8.253, 6.47, 17.656], [8.381, 2.837, 19.775], [0.405, 9.822, 19.962], [0.528, 7.924, 14.225], [4.326, 8.025, 18.086], [1.872, 2.826, 21.353], [8.411, 8.075, 21.726], [4.156, 2.856, 15.938], [5.97, 8.081, 21.791], [3.109, 9.833, 17.49], [8.433, 9.826, 17.694], [1.667, 4.297, 17.481], [1.825, 9.616, 15.799], [4.534, 4.578, 20.26], [7.123, 2.83, 21.358], [5.651, 9.826, 19.969], [6.474, 1.38, 14.27], [9.636, 1.046, 18.138], [1.548, 6.455, 12.251], [9.541, 6.406, 16.19], [1.858, 8.125, 17.812], [0.512, 9.415, 11.926], [0.72, 8.075, 21.786], [0.448, 8.0, 16.33], [5.974, 1.078, 21.783], [9.786, 8.073, 20.258], [5.967, 4.578, 21.79], [5.461, 7.721, 16.383], [4.54, 1.08, 20.257], [3.159, 8.074, 21.728], [7.118, 6.327, 21.361], [5.656, 2.83, 19.968], [8.412, 2.681, 17.606], [5.648, 6.329, 19.975], [0.413, 0.944, 16.044], [3.129, 9.825, 19.773], [2.867, 6.227, 17.648], [1.492, 9.595, 13.61], [7.165, 8.337, 17.345], [1.871, 9.822, 21.353], [6.81, 3.11, 16.53], [8.381, 9.825, 19.774], [3.128, 2.897, 17.693], [0.717, 4.573, 21.787], [9.791, 1.074, 20.256], [7.121, 9.826, 21.355], [4.402, 1.184, 18.085], [4.704, 9.906, 16.224], [1.867, 6.322, 21.357], [9.621, 8.086, 18.138], [5.586, 1.389, 16.209], [1.516, 6.292, 16.08], [7.449, 2.399, 13.503], [5.937, 8.532, 13.024], [8.094, 5.262, 11.842], [6.626, 4.636, 15.329], [6.569, 0.646, 12.922], [10.103, 5.383, 13.789], [1.54, 3.829, 14.727], [6.272, 6.606, 13.742], [5.765, 7.991, 14.422], [1.752, 3.718, 13.161], [0.778, 0.855, 14.143], [0.505, 6.62, 13.329], [3.465, 4.564, 14.975], [6.441, 7.292, 12.263], [7.629, 6.101, 14.278]]}, "run_times": ["melt and quench of 2 cells with the learned potential PET-MAD, 64 runs (160 atoms): 1,995 to 9,053 s each on 4 vCPUs (AMD EPYC, Intel Xeon).", "r²SCAN relaxation, 128 runs (160 atoms): 138 to 1,126 s each on 16 vCPUs (AMD EPYC, Intel Xeon).", "HSE06 single point, 4 runs (160 atoms): 583 to 738 s each on 16 vCPUs (Intel Xeon)."]}